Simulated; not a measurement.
{"formula": "LaRuGeN", "space_group": "P4/nmm", "property": "orbital make-up of the electronic states", "method": {"name": "r²SCAN, with Löwdin's projections of the states", "program": "our DFT code", "known_error": "In our tests on 61 crystals, our DFT code and VASP agreed within 0.05 eV on a centre and 1 point on a share nine times in ten, but another choice of orbitals often changes a share by 10 to 60% of itself, and typically moves a centre by 0.1 eV, or by 0.3 for an early metal's d and 0.7 for a metal's p."}, "notes": ["Our DFT code projects the states on free atoms' orbitals, made orthogonal by Löwdin's method, and our own script averages over energy, so counts and shares are approximate.", "A shell's centre is the mean energy of the middle 80% of its filled states, over all its element's atoms, and its marks are the means around their 10% and 90% points. Its count includes its share of the bonds, so a formally empty shell has one too.", "What a shell has below the lowest energy that is counted, as in the 2s bands of N, O and F, is left out, so its count can be short.", "Energies are from the Fermi level, and states are counted down to −12 eV, or −17 for Ge 4s. A shell may have gaps between its marks, so its centre is a mean and needn't be a level. Weight in a distant band can pull a mark far out, and the centre too.", "Densities of states are of both spins, and are converged to about 5%, except beside narrow peaks and in dips. Those at the Fermi level are averaged over about 0.1 eV, so beside a steep edge they take in its tail.", "The rest of the states lies in shells that aren't named, such as most elements' outer s, or in no orbital, as between the atoms. Most metals' empty p shells aren't projected on, so their neighbours' counts and shares take in part of that weight.", "The d shell of La is wide enough to take in part of the neighbours' states, so its weight in the filled states and at the Fermi level can be too high.", "The f shell of La is empty in the free atom, so its count is mixed in from other states, and its weight in the filled states and at the Fermi level depends much on the projection."], "structure": {"origin_choice": 2, "cell": {"a": 4.043, "c": 8.526}, "sites": [["La", "2c", 0.25, 0.25, 0.3462], ["Ru", "2a", 0.75, 0.25, 0], ["Ge", "2c", 0.25, 0.25, 0.8464], ["N", "2c", 0.25, 0.25, 0.6221]], "relaxed_in": "r²SCAN", "starting_structure": "a calculated one from the Alexandria database"}, "values": {"filled_shells": {"La 5d": {"electrons_per_atom": 1.5, "centre_eV": -3.28, "lower_mark_eV": -6.1, "upper_mark_eV": -1.1}, "La 4f": {"electrons_per_atom": 0.2, "centre_eV": -2.5, "lower_mark_eV": -5.0, "upper_mark_eV": -0.9}, "Ru 4d": {"electrons_per_atom": 7.5, "centre_eV": -2.33, "lower_mark_eV": -4.9, "upper_mark_eV": -0.6}, "Ge 4s": {"electrons_per_atom": 1.2, "centre_eV": -9.09, "lower_mark_eV": -12.9, "upper_mark_eV": -6.6}, "Ge 4p": {"electrons_per_atom": 2.4, "centre_eV": -3.78, "lower_mark_eV": -5.5, "upper_mark_eV": -1.2}, "N 2p": {"electrons_per_atom": 4.0, "centre_eV": -3.41, "lower_mark_eV": -5.1, "upper_mark_eV": -1.8}}, "states_at_the_fermi_level_per_eV_per_atom": 0.32, "mean_states_per_eV_per_atom_in_ranges_from_the_fermi_level": {"−1.5 to 0 eV": 0.49, "−0.3 to 0 eV": 0.34, "0 to 0.3 eV": 0.4, "0 to 1.5 eV": 0.38}, "shares_at_the_fermi_level_percent": {"Ru 4d": 63, "La 5d": 18, "Ge 4p": 7, "N 2p": 4, "La 4f": 3, "Ge 4s": 2, "the rest": 3}, "states_at_the_fermi_level_per_eV_per_atom_of_its_element": {"La 5d": 0.23, "La 4f": 0.04, "Ru 4d": 0.82, "Ge 4s": 0.022, "Ge 4p": 0.085, "N 2p": 0.051}}, "ground_state": {"method": "r²SCAN", "program": "our DFT code", "energy_above_hull_meV_per_atom": 1, "magnetic_order": "none"}, "notes_on_the_results": {"notes": ["Within 1.5 eV of the Fermi level the density of states, per eV and atom and averaged over about 0.1 eV, is highest (0.76) at −0.85 eV. Within 1.5 eV of the Fermi level it is lowest (0.26) at +1.15 eV."]}, "run_times": {"this_property": ["Our DFT code, r²SCAN single point with density of states (8 atoms, 324 k-points, 2,048-point k-mesh for the density of states): 32 s on 4 vCPUs (AMD EPYC)."]}}